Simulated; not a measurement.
{"formula": "Ag3CuIn4Te8", "space_group": "P-4", "property": "electronic permittivity and Born charges", "method": {"name": "HSE06 perturbation theory, with the ions held, on the structure from r²SCAN+rVV10", "program": "dft", "known_error": "In our tests of HSE06 on 19 crystals without moments, the electronic permittivity was typically 2% from the measured one, and at worst 35% too low."}, "notes": ["The structure's stability wasn't tested in HSE06.", "The remaining notes are on the crystal's structure and ground state.", "The ground state's two gaps alone don't show whether spin–orbit coupling has inverted the bands.", "r²SCAN+rVV10 puts Cu's and Ag's filled d levels too high, so such a compound's gap is typically 0.6 to 1.1 eV too narrow, and can close.", "With spin–orbit coupling a gap in r²SCAN+rVV10 is usually too narrow, unless the bands are inverted, so it needn't be nearer the real one than the gap without."], "caution": "Some of these results are doubtful; see the notes after them.", "structure": {"cell": {"a": 6.39, "c": 12.734}, "sites": [["Ag", "1a", 0, 0, 0], ["Ag", "2g", 0, 0.5, 0.2578], ["Cu", "1d", 0.5, 0.5, 0.5], ["In", "1b", 0, 0, 0.5], ["In", "1c", 0.5, 0.5, 0], ["In", "2g", 0, 0.5, 0.7464], ["Te", "4h", 0.2424, 0.2506, 0.1276], ["Te", "4h", 0.2641, 0.7336, 0.3834]], "relaxed_in": "r²SCAN+rVV10", "starting_structure": "a calculated one from the Materials Project"}, "values": {"electronic_permittivity": null, "refractive_index": null, "principal_refractive_indices": null, "birefringence": null, "reflectance_below_the_gap": null, "electronic_polarisability_Å3_per_formula_unit": null, "electronic_permittivity_tensor": null, "born_charges_e": null}, "ground_state": {"method": "r²SCAN+rVV10", "program": "dft", "energy_above_hull_meV_per_atom": 5, "magnetic_order": "none"}, "notes_on_the_results": {"notes": ["The numbers that follow are only as calculated, and are too unsure to count as results. The response to a field didn't converge with the k-points of our usual mesh, and no finer one was run.", "Electronic permittivity ε∞, with the ions held: 8.12 in the plane of a and b and 8.17 along c, with a mean of 8.14. Well below the gap and above the vibrations, the mean gives a refractive index of 2.853, and the birefringence is 0.010, with the higher index for a field along c.", "Born charges in e, as means over directions, with their range over an element's sites: Ag +1.12, Cu +0.97, In +2.77 to +2.79, Te −1.97 to −1.89.", "Where the gap without exact exchange is narrow or closed, as it is here, HSE06's electronic permittivity can be far off.", "Spin–orbit coupling may invert the bands, and these values, which leave it out, could then be far off."]}, "run_times": {"this_property": ["HSE06 single point (16 atoms, 16 k-points): 31 s on 16 vCPUs (AMD EPYC).", "HSE06 DFPT permittivity and Born charges with their ground state (16 atoms, 16 k-points): 18 min on 32 vCPUs (AMD EPYC).", "Together these used 9.5 vCPU-hours."]}}